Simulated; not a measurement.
{"formula": "Cs2RbSrBr5", "space_group": "Immm", "property": "Bader charges", "method": {"name": "r²SCAN+rVV10, with Bader's analysis of the density", "program": "our DFT code", "known_error": "In our tests on over 100 crystals, our DFT code's and VASP's mean charges of an element differed by 0.01 e in the median, and by about 0.3 e at most, in perchlorates, where our DFT code's match a calculation with all the electrons."}, "notes": ["A Bader charge is not an oxidation state: in a salt it's usually smaller, and in an alloy it also counts how the atoms share the space.", "Our own script averages the atoms' charges, and gives any maximum of the density on a bond between two like atoms of a non-metal or metalloid to those atoms.", "The remaining notes are on the crystal's structure and ground state.", "The gap of a halide in r²SCAN+rVV10 is typically 25 to 35% too narrow, by our tests."], "structure": {"cell": {"a": 5.738, "b": 8.081, "c": 17.344}, "sites": [["Cs", "4i", 0, 0, 0.2949], ["Rb", "2b", 0, 0.5, 0.5], ["Sr", "2d", 0.5, 0, 0.5], ["Br", "2c", 0.5, 0.5, 0], ["Br", "8l", 0, 0.2427, 0.1252]], "relaxed_in": "r²SCAN+rVV10", "starting_structure": "a calculated one from the Alexandria database"}, "values": {"mean_charges_e": {"Cs": 0.85, "Rb": 0.91, "Sr": 1.55, "Br": -0.83}, "mean_basin_volumes_Å3": {"Cs": 40.0, "Rb": 35.2, "Sr": 18.2, "Br": 46.4}}, "ground_state": {"method": "r²SCAN+rVV10", "program": "our DFT code", "energy_above_hull_meV_per_atom": 87, "magnetic_order": "none"}, "notes_on_the_results": {"notes": ["The basins leave out 9% of the cell, where the density is under 0.001 electrons per bohr³."]}, "run_times": {"this_property": ["Our DFT code, r²SCAN+rVV10 single point with Bader charges (9 atoms, 120 k-points): 61 s on 4 vCPUs (Intel Xeon)."]}}